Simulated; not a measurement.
{"formula": "BaPaS3", "space_group": "Pnma", "property": "electric field gradients and quadrupole couplings", "method": {"name": "r²SCAN+rVV10", "program": "dft", "known_error": "In our tests on 74 crystals, none a known magnet or with a U, 83 quadrupole couplings lay typically 10% from the measured ones, but small ones can be far off, and in four salts with nearly degenerate d orbitals Fe's Mössbauer splittings were mostly 1.6 to 3 times too large."}, "notes": ["The gradients are for atoms at rest. Vzz is the tensor's principal value of largest size. A coupling is the size of eQVzz/h, for the isotope's tabulated quadrupole moment Q (Stone, IAEA, INDC(NDS)-0833, 2021). A site's number counts its element's sites in the structure's order.", "Spin–orbit coupling is left out, which can move the gradients at and beside Pa. In our tests it moved some heavy elements' by next to nothing, and Bi's in Bi₂Se₃ by over half.", "The gradients are those of the magnetic state, whose order, uneven filling of the orbitals or slight distortion can give a site a gradient or an asymmetry that the structure's symmetry forbids. Where it makes a site's atoms differ, the largest is given. An NQR line leaves out the hyperfine field of that order, which would split it.", "The remaining notes are on the crystal's structure and ground state.", "Few compounds of Pa have been made, so a missing competing phase is likelier than usual.", "A partly filled 5f shell has several states in r²SCAN, and a calculation can end in one that is up to 0.1 eV per atom above the lowest, with another gap and another ranking of the magnetic orders.", "r²SCAN puts the filled 5f levels of protactinium too high and the empty ones too low, so the real gap may be much wider than r²SCAN's.", "With spin–orbit coupling a gap in r²SCAN+rVV10 is usually too narrow, so it needn't be nearer the real one than the gap without.", "r²SCAN+rVV10 can choose the wrong magnetic order, or give one to a crystal that really has none."], "caution": "The crystal's structure or ground state is in some doubt; see the notes after the results.", "structure": {"cell": {"a": 7.569, "b": 10.437, "c": 7.254}, "sites": [["Ba", "4c", 0.0647, 0.25, 0.4816], ["Pa", "4a", 0, 0, 0], ["S", "4c", 0.4736, 0.25, 0.5957], ["S", "8d", 0.2008, 0.55, 0.698]], "relaxed_in": "r²SCAN+rVV10", "starting_structure": "a guess, made by putting other elements into another crystal's structure, and relaxing or resizing it with learned potentials"}, "values": {"sites": {"Ba": {"Vzz_1e21_V_per_m2": -4.77, "asymmetry": 0.05, "isotope": "137Ba", "quadrupole_coupling_size_MHz": 27.2, "highest_NQR_line_MHz": 13.6}, "Pa": {"Vzz_1e21_V_per_m2": null}, "S1": {"Vzz_1e21_V_per_m2": -1.11, "asymmetry": 0.65, "Vzz_axis": "along b", "isotope": "33S", "quadrupole_coupling_size_MHz": 1.87, "highest_NQR_line_MHz": 0.998}, "S2": {"Vzz_1e21_V_per_m2": 1.94, "asymmetry": 0.46, "Vzz_axis": "at 87° to its shortest bond (to Pa)", "isotope": "33S", "quadrupole_coupling_size_MHz": 3.26, "highest_NQR_line_MHz": 1.69}}}, "ground_state": {"method": "r²SCAN+rVV10", "program": "dft", "energy_above_hull_meV_per_atom": 12, "magnetic_order": "antiferromagnetic"}, "notes_on_the_results": {"notes": ["In 10²¹ V/m², Vzz comes out as −5.15 (asymmetry 0.44) at Pa. That isn't given as a value, since the f shell may be partly filled, and this calculation can't be relied on for which of its orbitals are filled.", "By Löwdin's projections, S1's p orbital along the axis of Vzz holds 1.50 electrons, and the two across it 1.57 each on average; S2's p orbital along the axis of Vzz holds 1.56 electrons, and the two across it 1.55 each on average. These counts move charge from anions to cations, so they compare only between sites with like neighbours, and to about 0.03 electron. In our tests an imbalance of under 0.2 electron followed the gradient poorly.", "The remaining notes are on the crystal's structure and ground state.", "The ground state's moments on protactinium are the spins alone, without the orbital moments that spin–orbit coupling brings. The real moments on protactinium, and their order, may be quite different, or they may vanish."]}, "run_times": {"this_property": ["r²SCAN+rVV10 single point with electric field gradients (20 atoms, 72 k-points, spin-polarised): 2.5 min on 16 vCPUs (Intel Xeon).", "r²SCAN+rVV10 single point (20 atoms, 72 k-points, spin-polarised): 2.5 min on 16 vCPUs (Intel Xeon).", "Together these used 80 vCPU-minutes."]}}